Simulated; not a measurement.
{"formula": "K3PaPu2S6", "space_group": "C2/m", "property": "band gap", "method": {"name": "HSE06, without phonons or spin–orbit coupling", "program": "The DFT code, with its own PAW data", "known_error": "We have no test on such magnets, and in our tests on four magnetic dioxides of actinides HSE06 missed the measured gap by 0.3 eV on average."}, "notes": ["HSE06 with spin–orbit coupling isn't set up here for magnets.", "Spin–orbit coupling, which is left out, splits a partly filled f shell, and may change this gap markedly.", "The remaining notes are on the crystal's structure and ground state.", "Few compounds of Pa have been made, so a missing competing phase is likelier than usual.", "A partly filled 5f shell has several states in r²SCAN, and a calculation can end in one that is up to 0.1 eV per atom above the lowest, with another gap and another ranking of the magnetic orders.", "The ground state's moments on protactinium and plutonium are the spins alone, without the orbital moments that spin–orbit coupling brings. The real moments on protactinium and plutonium, and their order, may be quite different, or they may vanish.", "r²SCAN puts the filled 5f levels of protactinium and plutonium too high and the empty ones too low, which can close a gap, and then makes its magnetic order unreliable.", "r²SCAN+rVV10 can give a metal moments that are too large, or that the real one lacks, and can choose the wrong order."], "caution": "The crystal's structure or ground state is in some doubt; see the notes after the results.", "structure": {"cell": {"a": 7.134, "b": 12.427, "c": 7.638, "beta": 108.31}, "sites": [["K", "2a", 0, 0, 0], ["K", "4g", 0, 0.3312, 0], ["Pa", "2d", 0, 0.5, 0.5], ["Pu", "4h", 0, 0.1665, 0.5], ["S", "4i", 0.2436, 0, 0.707], ["S", "8j", 0.2308, 0.338, 0.7078]], "relaxed_in": "r²SCAN+rVV10", "starting_structure": "a calculated one from the Alexandria database"}, "values": {"band_gap_eV": 0.44, "gap_type": null, "least_direct_gap_eV": null, "band_gap_with_spin_orbit_eV": null}, "ground_state": {"method": "r²SCAN+rVV10", "program": "dft", "energy_above_hull_meV_per_atom": 6, "band_gap_eV": 0.0, "band_gap_with_spin_orbit_eV": 0.0, "magnetic_order": "ferromagnetic", "kind_of_order_is_decided_in_this_method": false}, "notes_on_the_results": {"notes": ["By itself the majority spin has a gap of 0.44 eV, and the minority spin one of 3.99.", "The band edges were sought over the whole zone, but the least direct gap wasn't.", "HSE06's state is the lowest that the DFT code found in a search among other orbitals, spin states and valences, in the ground state's cell and magnetic order.", "It lies 5.0 meV per atom below the state that HSE06 reaches without a search, which has no gap.", "Atoms of Pu whose moments are alike in size in r²SCAN+rVV10, at about 4.98 μB, have from 4.92 to 5.39 μB in it.", "Its electrons have less symmetry than the structure, which wasn't relaxed in that state.", "A distortion would probably widen the gap.", "The search can miss a lower state, and doesn't try orders of the charges or orbitals that need a larger cell.", "The gap is from a k-mesh of 64 points, and changes by under 1% on one of 216.", "The remaining notes are on the crystal's structure and ground state.", "The magnetic order is undecided, since the lowest states are too close to rank with confidence."]}, "run_times": {"this_property": ["HSE06 single point (12 atoms, 4×4×4 k-mesh, spin-polarised): 1.7 min on 16 vCPUs (Intel Xeon).", "HSE06 search for a lower state of the electrons (12 atoms, 4×4×4 k-mesh, spin-polarised): 16 min on 16 vCPUs (Intel Xeon).", "HSE06 single point with a search for the band edges (12 atoms, 4×4×4 k-mesh, spin-polarised): 75 s on 16 vCPUs (Intel Xeon).", "HSE06 single point with a search for the band edges, on a denser k-mesh (12 atoms, 6×6×6 k-mesh, spin-polarised): 3.3 min on 16 vCPUs (Intel Xeon).", "Together these used 6.0 vCPU-hours."]}}